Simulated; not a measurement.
{"series": "The resistivity of foreign atoms on the Al site 4d of Al3Zr", "what_changes": "the foreign element", "about": "These values are gathered from the members' own records, and the series may have further members that aren't given here. A pair of members is compared in the methods that have both. The methods disagree on it if two put it in opposite orders, each by more than any stated margin, and it's otherwise too close to tell if one is within that margin. Signs are counted likewise. A percentage is null where the mean size is within the margin. Agreement between methods doesn't show that they're right.", "quantities": [{"quantity": "the added resistivity in the dilute limit, in µΩ·cm per at.%, as a mean over directions", "methods_and_checks": ["The cold residual resistivity of a lone relaxed defect, by plane-wave PAW DFT, with no spin–orbit coupling. This method passed its lab check on elemental metals. The main method differed from the measured residual resistivities of 67 solutes and vacancies, in 12 elemental metals, by 30% on average, where our limit for passing is 35%. The 6 vacancies were off by a factor of 1.6 on average (5 too high), and the 12 solutes in cobalt by a factor of 1.6 on average (11 too low). The worst was a magnetic solute, too low by a factor of 4.9 in r²SCAN, but within a quarter in three other functionals. The main method differed from 6 less certain values, among them Ru's only two, by a factor of 2.3 on average. We found no measurement for Rh, Ir or a compound."], "members": [{"member": "H bound to a vacancy on the Al site 4d", "r²SCAN": 13.5, "PBEsol": 12.8, "RPBE": 13.2, "LAK": 13.7}, {"member": "C in a hole 2.2 Å from a vacancy on the Al site 4d", "r²SCAN": 26.8, "PBEsol": 25.3, "RPBE": 26.5, "LAK": 28.1}, {"member": "N in a hole 2.3 Å from a vacancy on the Al site 4d", "r²SCAN": 36.6, "PBEsol": 35.3, "RPBE": 36.9, "LAK": 38.0}, {"member": "O bound to a vacancy on the Al site 4d", "r²SCAN": 31.3, "PBEsol": 31.5, "RPBE": 32.0, "LAK": 31.1}, {"member": "F bound to a vacancy on the Al site 4d", "r²SCAN": 44.5, "PBEsol": 44.0, "RPBE": 44.6, "LAK": 44.5}, {"member": "Mg", "r²SCAN": 2.52, "PBEsol": 2.5, "RPBE": 2.53, "LAK": 2.55}, {"member": "Si", "r²SCAN": 2.25, "PBEsol": 2.2, "RPBE": 2.31, "LAK": 2.32}, {"member": "Cl", "r²SCAN": 39.3, "PBEsol": 38.0, "RPBE": 39.6, "LAK": 40.4}, {"member": "Ti", "r²SCAN": 39.0, "PBEsol": 41.6, "RPBE": 40.9, "LAK": 37.3}, {"member": "Co", "note": "Its final runs have a smearing of 0.03 eV, in place of our usual 0.1, unless this note says otherwise. It has a moment only in r²SCAN and RPBE, and r²SCAN tends to overstate metals' moments.", "r²SCAN": 20.2, "PBEsol": 42.3, "RPBE": 42.1}, {"member": "Ni", "r²SCAN": 18.8, "PBEsol": 18.1, "RPBE": 18.0, "LAK": 18.8}, {"member": "Ru", "r²SCAN": 63.6, "PBEsol": 62.6, "RPBE": 62.2, "LAK": 62.7}, {"member": "W", "r²SCAN": 70.8, "PBEsol": 70.3, "RPBE": 71.8, "LAK": 70.2}], "agreement": {"margin": 0.1, "PBEsol against r²SCAN": {"on_each_member's_sign": {"agree": 13, "disagree": 0}, "on_each_pair's_order": {"agree": 72, "disagree": 6}, "mean_difference": 1.33, "mean_absolute_difference_as_percent_of_the_mean_size": 7.9, "mean_absolute_difference_in_changes_between_members_as_percent_of_their_mean_size": 18.1}, "RPBE against r²SCAN": {"on_each_member's_sign": {"agree": 13, "disagree": 0}, "on_each_pair's_order": {"agree": 72, "disagree": 6}, "mean_difference": 1.81, "mean_absolute_difference_as_percent_of_the_mean_size": 7.1, "mean_absolute_difference_in_changes_between_members_as_percent_of_their_mean_size": 17.1}, "LAK against r²SCAN": {"on_each_member's_sign": {"agree": 12, "disagree": 0}, "on_each_pair's_order": {"agree": 65, "disagree": 1}, "mean_difference": 0.0583, "mean_absolute_difference_as_percent_of_the_mean_size": 1.9, "mean_absolute_difference_in_changes_between_members_as_percent_of_their_mean_size": 4.1}}}]}